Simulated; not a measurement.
{"formula": "Al2C", "space_group": "P6_3/mmc", "property": "refractive index and optical absorption", "method": {"name": "r²SCAN by independent particles, moved to HSE06's gap, without excitons, local fields, phonons or spin–orbit coupling", "program": "dft", "known_error": "In our tests on 54 crystals with direct gaps over 1.2 eV, it missed the refractive index measured below the gap by 3% on average, while Abbe numbers were about a quarter too high, and absorption near the edge was often only half the measured."}, "caution": "The crystal's structure or ground state is in some doubt; see the notes after the results.", "values": {"refractive_index_at_long_wavelengths": 3.53, "electronic_permittivity": 12.5, "refractive_index_at_589_nm": 4.27, "refractive_index_at_589_nm_by_polarisation": {"across c": 4.34, "along c": 4.15}, "birefringence_at_long_wavelengths": 0.26, "birefringence_at_589_nm": 0.183, "abbe_number": null, "onset_of_direct_absorption_at_1_per_μm_eV": 1.17, "onset_above_band_gap_eV": 0.78, "onset_of_direct_absorption_at_10_per_μm_eV": 1.78, "direct_absorption_at_589_nm_per_μm": 12, "efficiency_of_an_ideal_solar_cell_0.5_μm_thick_by_direct_absorption_percent": 5.2}, "structure": {"cell": {"a": 3.121, "c": 9.332}, "sites": [["Al", "4f", "1/3", "2/3", 0.1096], ["C", "2a", 0, 0, 0]], "relaxed_in": "r²SCAN", "starting_structure": "a calculated one from the Alexandria database"}, "ground_state": {"method": "r²SCAN", "program": "dft", "energy_above_hull_meV_per_atom": 101, "magnetic_order": "none"}, "notes_on_the_results": {"notes": ["Every transition is moved up by 0.29 eV, which makes the least direct gap 1.16 eV, as in HSE06. The band gap in HSE06 is 0.39 eV, and without phonons nothing is absorbed between the two.", "The transition across r²SCAN's least direct gap, at M, is allowed: its Kane energy 2|p|²/m is 3.99 eV, as a mean over polarisations (6.0 across c and 0.00 along c).", "Some polarisation reaches 1 per μm at 1.16 eV, and at 1.62 eV all of them do, a spread of 0.46 eV. By axis, it is first reached at 1.16 eV across c and 1.62 eV along c.", "Up to 8 eV, the mean ε₂, smoothed, has peaks of 13 at 2.4 eV, 16 at 3.4 eV and 9.8 at 7.2 eV.", "Light of 589 nm lies above the direct gap, so the index there is the real part of a complex one, which we haven't tested and which can change fast with the wavelength. The mean index doesn't rise from 656 nm to 486, where it is 3.98 and 3.73, so it has no Abbe number.", "Sunlight (AM1.5G) offers 67.1 mA/cm² above the band gap of 0.39 eV, of which a film 500 nm thick on a mirror, with no reflection at its front, absorbs 41.3 by direct transitions. With only the radiative loss of a perfect absorber with that gap, a film's efficiency would be 5.2%. With so indirect a gap a real film also absorbs with a phonon's help, as silicon does, and could be far more efficient.", "The onsets share the error of HSE06's gap. In our tests on 27 semiconductors to which it gave under 1 eV, HSE06 missed the measured gap by 0.2 eV on average.", "The remaining notes are on the crystal's structure and ground state.", "In r²SCAN, a gap as narrow as this crystal's is often half the real one, or less."]}, "run_times": {"this_property": ["HSE06 single point with band energies (6 atoms, 243 k-points, bands at 4 k-points): 11 s on 16 vCPUs (Intel Xeon).", "r²SCAN single point with independent-particle optics, 2 runs (6 atoms, 980 k-points): 5 s (1 k-point for the optics, 9 empty bands) and 36 s (18 empty bands) on 4 vCPUs (AMD EPYC).", "Together these used 5.7 vCPU-minutes."]}}